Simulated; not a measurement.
{"formula": "K3SbS4", "space_group": "Cmc2_1", "property": "relaxed structure and ground state", "method": {"name": "B3LYP", "program": "dft", "in_general": "The crystal is relaxed with density functional theory in a plane-wave PAW code, using B3LYP, a hybrid functional that was fitted to molecules, with a fifth of exact exchange, with spin. DFT starts from a learned potential's guess (PET-MAD or PET-OMat) where that lies near the starting structure, and from the starting structure too where the guess goes far. A few collinear magnetic orders are tried wherever a moment survives, and the relaxation keeps the starting symmetry unless such an order lowers it. All this is at 0 K, for perfectly ordered crystals, without zero-point energy, spin–orbit coupling, a Hubbard U or long-range dispersion forces. Here r²SCAN relaxes each crystal first and searches its magnetic orders. B3LYP then relaxes it again on a coarser k-mesh, and its energy is corrected to the usual mesh by the change that r²SCAN shows between the two. In HSE06, where we tested it, that leaves an error of about 2 meV per atom in an insulator, and up to 20 in a metal. Where both functionals give a crystal no moments and a gap of over 0.15 eV, and r²SCAN shows that the coarser mesh displaces its structure, that is corrected in the same way."}, "structure": {"cell": {"a": 11.054, "b": 11.673, "c": 7.886}, "sites": [["K", "4a", 0, 0.1899, 0], ["K", "8b", 0.216, 0.4588, 0.0026], ["Sb", "4a", 0, 0.2587, 0.5009], ["S", "4a", 0, 0.0765, 0.3684], ["S", "4a", 0, 0.4042, 0.2914], ["S", "8b", 0.1745, 0.2765, 0.6717]], "relaxed_in": "B3LYP", "starting_structure": "a measured one from the Crystallography Open Database", "before_relaxation": {"space_group": "Cmc2_1", "cell": {"a": 10.712, "b": 11.289, "c": 7.705}, "sites": [["K", "4a", 0, 0.2007, 0], ["K", "8b", 0.2232, 0.4699, 0.0078], ["Sb", "4a", 0, 0.2547, 0.4996], ["S", "4a", 0, 0.071, 0.3553], ["S", "4a", 0, 0.4091, 0.2957], ["S", "8b", 0.1778, 0.2692, 0.6748]]}}, "values": {"volume_Å3_per_atom": 31.8, "density_g_per_cm3": 2.4, "band_gap_eV": 3.55, "least_direct_gap_eV": 3.55, "magnetic_order": "none"}, "measured": ["Measured at an unlisted temperature: a = 10.712 Å, b = 11.289 Å and c = 7.705 Å (Bensch and Dürichen, Zeitschrift für Kristallographie - New Crystal Structures 212, 95, 1997; COD 8103946). The relaxed volume is 9.2% larger. In the measured cell, the relaxed fractional coordinates put every atom within 0.16 Å of its measured place."], "notes_on_the_results": {"notes": ["Relaxed K₃SbS₄: space group Cmc2_1, 16 atoms in the primitive cell, 31.80 Å³ per atom, 2.40 g/cm³", "Neighbours: K1 has 7 S (5 at 3.19 to 3.40 and 2 at 3.86 Å). K2 has 6 S at 3.28 to 3.40 Å. Sb has 4 S (2 at 2.36 and 2 at 2.37 Å) [SbS₄ tetrahedron]. S1 has 1 Sb at 2.37 Å and 4 K (1 at 3.19, 1 at 3.28 and 2 at 3.34 Å). S2 has 1 Sb at 2.37 Å and 5 K (2 at 3.32, 2 at 3.36 and 1 at 3.40 Å). S3 has 1 Sb at 2.36 Å and 5 K (4 at 3.28 to 3.40 and 1 at 3.86 Å). The shortest K–K distance is 3.94 Å.", "Elemental Sb couldn't be calculated in B3LYP, so there is no formation energy.", "Magnetism: no moments.", "r²SCAN had relaxed the crystal to 29.45 Å³ per atom.", "Band gap (B3LYP): 3.55 eV, direct, at Γ. On this structure r²SCAN's gap is 2.59 eV, and direct."]}, "run_times": {"this_calculation": ["r²SCAN single point, 4 runs (16 atoms): from 9 s (3×3×3 k-mesh) to 20 s (96 k-points) on 4 vCPUs (AMD EPYC), summing to 63 s.", "r²SCAN relaxation (16 atoms, 3×3×3 k-mesh, 5 steps): 15 s on 16 vCPUs (AMD EPYC).", "B3LYP relaxation (16 atoms, 3×3×3 k-mesh, 6 steps): 98 s on 16 vCPUs (Intel Xeon).", "r²SCAN single point with band energies (16 atoms, 3×3×3 k-mesh, bands at 43 k-points): 15 s on 16 vCPUs (AMD EPYC).", "r²SCAN single point with band energies (16 atoms, 3×3×3 k-mesh, bands at 4 k-points): 11 s on 4 vCPUs (AMD EPYC).", "B3LYP single point with band energies (16 atoms, 3×3×3 k-mesh, bands at 2 k-points): 60 s on 16 vCPUs (AMD EPYC).", "Together these used 55 vCPU-minutes."]}}